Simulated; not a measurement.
{"formula": "ThO2", "space_group": "Fm-3m", "property": "the gap in a hybrid that is tuned to an exact condition in this crystal", "method": {"name": "an optimally tuned hybrid, starting from the crystal as relaxed in r²SCAN", "program": "Our DFT code; Quantum ESPRESSO 7.5 and the patched development version 8.0dev_s227 for the tuning; Wannier90 4.0.3", "run_in": "an optimally tuned hybrid with spin–orbit coupling", "in_general": "It is a PBE-based variant of Wing et al.'s hybrid (arXiv:2012.03278). Exact exchange has a share 1/ε∞ at long range. At short range it is tuned until removing an electron from a valence Wannier function costs its level's depth. Elements beyond Ni bring spin–orbit coupling. On 16 simple solids' measured cells, ours missed measured gaps by 0.13 eV on average, 0.4 at worst, allowing for omitted zero-point motion. Quantum ESPRESSO gives the energies, Wannier90 the function, pydefect the images' term and our DFT code the bands. Our own scripts find the share and the function's level and spread, and take spin–orbit coupling and off-mesh edges from a simpler hybrid.", "caveats": ["With r²SCAN's permittivity in place of a hybrid's, this version's gaps lay 0.1 eV under the published method's on average in 16 solids, and 0.3 eV under at most."]}, "notes": ["The share at short range was tuned on a Wannier function of the topmost isolated valence bands (6 per formula unit), the one whose mean level was highest in a first trial. Its centre is at O, and its spread is 1.46 Å².", "This is the gap of a rigid lattice. Zero-point motion narrows MgO's by 0.5 eV and LiF's by 1.2 (Miglio et al., arXiv:2011.12765; Engel et al., arXiv:2205.04265)."], "caution": "Some of these results are doubtful; see the notes after them.", "values": {"band_gap_by_the_optimally_tuned_hybrid_in_eV": 6.69, "excess_of_the_least_direct_gap_over_the_band_gap_by_the_optimally_tuned_hybrid_in_eV": 0.09, "tuned_share_of_exact_exchange_at_short_range_in_%": 24.5, "spread_of_the_Wannier_function_that_it's_tuned_on_in_Å²": 1.46}, "structure": {"cell": {"a": 5.602}, "sites": [["Th", "4a", 0, 0, 0], ["O", "8c", 0.25, 0.25, 0.25]], "relaxed_in": "r²SCAN", "starting_structure": "a measured one from the Crystallography Open Database"}, "notes_on_the_results": {"notes": ["The crystal as relaxed in r²SCAN was calculated, with no atom moved, in a hybrid based on PBE whose share of exact exchange changes smoothly with the distance between electrons, from one value to another, and is half-way at 1.3 Å. That distance, set by a range parameter of 0.2 per bohr, is held fixed. Quantum ESPRESSO and Wannier90 tuned the share, and our DFT code gave the bands. For Th the tuning used an in-house norm-conserving pseudopotential, which we checked against VASP.", "At long range the share is 22.2%, the inverse of the electronic permittivity, which by perturbation theory in r²SCAN is 4.51.", "In exact theory, taking an electron out of the highest filled level costs just that level's depth. A solid's bands are too spread out to show whether a hybrid obeys this, so it is asked of the function. In a cell of 39 atoms, with 0.56 eV added for the hole's periodic images, taking the electron out cost 0.06 eV more than the depth at a share of 23%, and 0.17 eV less than the depth at a share of 29%. A straight line through those gives the tuned share, 24.5%. An error of a tenth in the images' term would move that by 1.4 points.", "Band gap in the tuned hybrid, with spin–orbit coupling: 6.69 eV, indirect, from a point near k = (0.52, 0.52, 0) to a point near k = (0.66, 0.66, 0). At their nearest, the two edges' k-points lie 0.22 Å⁻¹ apart. The least direct gap is 6.77 eV, at a point near k = (0.6, 0.6, 0). Without the coupling the band gap is 6.71 eV. Here k is in the reciprocal axes of the conventional cell.", "This crystal may have f levels at a band edge. None of the solids behind this hybrid's stated error does, so its error here may be larger."]}, "run_times": {"this_calculation": ["Our DFT code, r²SCAN DFPT permittivity and Born charges with their ground state (3 atoms, 6×6×6 k-mesh, further k-points of its own for the field's response): 8 s on 4 vCPUs (Intel Xeon).", "pydefect, image-charge correction: 2 s on 4 vCPUs (Intel Xeon).", "Our DFT code, PBE-based global hybrid single point with band energies (3 atoms, 5×5×5 k-mesh, bands at 5 k-points): 8 s on 16 vCPUs (AMD EPYC).", "Our DFT code, range-separated hybrid single point (3 atoms, 5×5×5 k-mesh): 5 s on 16 vCPUs (Intel Xeon).", "Our DFT code, r²SCAN+SOC single point with band energies (3 atoms, 5×5×5 k-mesh, with a search for the band edges over many further k-points): 8 s on 4 vCPUs (Intel Xeon).", "Our DFT code, PBE-based global hybrid+SOC single point with band energies (3 atoms, 5×5×5 k-mesh, bands at 4 k-points): 32 s on 16 vCPUs (Intel Xeon)."]}}